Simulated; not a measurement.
{"formula": "Ni2Al", "space_group": "C2/m", "property": "Bader charges", "method": {"name": "r²SCAN, with Bader's analysis of the density", "program": "our DFT code", "known_error": "In our tests on over 100 crystals, our DFT code's and VASP's mean charges of an element differed by 0.01 e in the median, and by about 0.3 e at most, in perchlorates, where our DFT code's match a calculation with all the electrons."}, "notes": ["Sites are numbered by element in the order of the structure's list, and are given only where an element's atoms differ by 0.05 e or more.", "A Bader charge is not an oxidation state: in a salt it's usually smaller, and in an alloy it also counts how the atoms share the space.", "Our own script averages the atoms' charges, and gives any maximum of the density on a bond between two like atoms of a non-metal or metalloid to those atoms.", "Electrons between the atoms, as in an electride, count as an atom's unless the density has a maximum there."], "values": {"mean_charges_e": {"Ni": -0.98, "Al": 1.96}, "charges_of_unlike_sites_e": {"Ni1": -0.59, "Ni2": -1.03, "Ni3": -1.15}, "mean_basin_volumes_Å3": {"Ni": 14.2, "Al": 5.4}}, "structure": {"cell": {"a": 7.562, "b": 3.681, "c": 4.958, "beta": 102.44}, "sites": [["Ni", "2a", 0, 0, 0], ["Ni", "2c", 0, 0, 0.5], ["Ni", "4i", 0.3278, 0, 0.1779], ["Al", "4i", 0.344, 0, 0.6902]], "relaxed_in": "r²SCAN", "starting_structure": "a calculated one from the Alexandria database"}, "ground_state": {"method": "r²SCAN", "program": "our DFT code", "energy_above_hull_meV_per_atom": 15, "magnetic_order": "none"}, "notes_on_the_results": {"notes": ["The remaining notes are on the crystal's structure and ground state.", "Another structure of this formula, one built by analogy with a form of Pt₂Al, in space group Pmma, lies 15 meV per atom below the crystal."]}, "run_times": {"this_property": ["Our DFT code, r²SCAN single point with Bader charges (6 atoms, 1,470 k-points): 41 s on 4 vCPUs (AMD EPYC)."]}}